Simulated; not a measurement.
{"material": "amorphous C₈₉Si₁₁ at 3.020 g/cm³", "nominal_atomic_percent": {"C": 89.0, "Si": 11.0}, "how_its_cells_were_made": "Learned potentials (NEPs) cooled 6 melts of about 100 atoms (starting temperature 4800 to 5500 K) at 42 to 190 K/ps, at the stated density. Of several coolings of each, the amorphous one of lowest energy was annealed by the learned potential PET-MAD. The amorphous ones were 4 from NEP89. VASP, in r²SCAN+rVV10 without spin, then relaxed each glass's atoms at 0 K. Springs hindered gas molecules from forming while it was hot. The density is an input. So fast a quench leaves far more dangling bonds than a real film has, and the composition may really crystallise or unmix.", "cell": "Number 2 of 4. One cell's values scatter about the glass's.", "atoms_in_the_cell": {"C": 89, "Si": 11}, "structure": {"method": "A learned potential's quench, last relaxed in r²SCAN+rVV10 by our DFT code.", "cubic_cell_side_angstrom": 9.116, "positions_angstrom": {"C": [[6.53, 2.85, 3.29], [6.0, 0.08, 7.37], [5.41, 3.14, 4.14], [4.01, 4.29, 1.76], [4.31, 7.0, 5.45], [7.04, 5.86, 8.67], [3.62, 8.05, 3.46], [0.34, 8.72, 7.22], [0.51, 5.69, 4.88], [4.54, 6.08, 8.68], [7.88, 5.94, 2.87], [3.82, 4.55, 5.06], [4.03, 2.05, 9.01], [3.82, 1.39, 3.15], [1.13, 4.36, 5.56], [2.95, 7.73, 2.12], [4.88, 0.58, 2.46], [7.3, 1.77, 3.2], [6.12, 7.46, 2.38], [7.63, 7.27, 2.67], [7.81, 3.84, 6.13], [5.69, 6.67, 5.28], [7.18, 7.08, 8.0], [0.48, 8.33, 1.33], [8.82, 0.57, 0.76], [8.37, 6.19, 5.49], [3.3, 6.87, 4.4], [3.8, 7.41, 6.76], [1.59, 0.29, 3.09], [2.77, 2.12, 2.28], [8.35, 0.92, 5.32], [3.35, 6.58, 1.57], [1.91, 8.73, 1.79], [7.98, 7.51, 5.24], [4.61, 1.99, 6.49], [7.29, 0.76, 7.74], [8.46, 7.86, 8.12], [6.61, 3.78, 2.19], [5.27, 1.81, 0.39], [0.11, 2.15, 5.07], [6.61, 7.74, 5.16], [0.92, 4.78, 2.65], [8.54, 0.78, 6.88], [1.01, 2.44, 4.11], [0.07, 5.49, 3.39], [8.29, 5.32, 0.07], [3.19, 2.25, 6.11], [6.83, 3.04, 6.73], [5.96, 7.83, 7.83], [3.58, 8.92, 6.86], [2.98, 3.58, 2.31], [1.84, 3.58, 4.45], [7.49, 3.04, 1.12], [7.12, 0.83, 4.34], [5.39, 0.68, 1.24], [5.72, 5.44, 9.07], [4.81, 0.64, 6.95], [6.12, 5.36, 5.41], [3.1, 6.05, 0.21], [0.37, 8.68, 3.57], [2.95, 0.27, 3.85], [4.75, 7.09, 7.79], [1.4, 1.8, 2.84], [3.4, 5.43, 3.79], [6.71, 5.2, 2.58], [5.64, 6.06, 2.44], [3.22, 3.16, 4.9], [8.5, 4.12, 0.69], [5.48, 3.1, 6.37], [2.52, 6.6, 7.0], [4.24, 2.5, 4.01], [8.19, 1.85, 1.86], [6.22, 8.91, 4.39], [0.73, 1.68, 0.38], [0.98, 8.55, 5.85], [8.83, 8.1, 2.58], [5.24, 8.5, 3.24], [2.11, 6.85, 8.46], [7.21, 2.26, 7.93], [0.1, 3.34, 6.11], [6.49, 2.64, 0.02], [2.22, 4.45, 3.29], [7.86, 9.06, 8.95], [7.45, 5.13, 5.66], [0.5, 2.37, 1.75], [8.97, 8.68, 4.93], [4.19, 5.62, 2.42], [5.24, 4.18, 5.28], [0.64, 3.92, 1.47]], "Si": [[9.11, 2.36, 7.83], [2.53, 1.1, 0.65], [5.4, 3.88, 0.73], [2.14, 8.73, 8.14], [3.25, 3.15, 7.82], [1.72, 6.97, 5.39], [0.38, 6.83, 0.06], [2.49, 0.58, 5.61], [6.32, 8.37, 0.67], [2.75, 4.88, 6.53], [2.29, 4.27, 0.46]]}}, "density": {"method": "It's an input.", "g_per_cm3": 3.02}, "pressure": {"method": "The static pressure at that density, in r²SCAN+rVV10 by our DFT code.", "known_error": "It was within 1.5 GPa of VASP's in 19 films. It depends on the quench, and isn't a prediction of a deposited film's stress.", "caution": "Some of these results are doubtful; see the notes after them.", "gpa": 12.8, "notes_on_the_results": {"caution": ["At this density the quenched network is strongly compressed, so the values below aren't those of a film that is free of stress."]}}, "thermal_conductivity": {"method": "Calculated by the harmonic theory of Allen and Feldman, in r²SCAN+rVV10 without spin, by our plane-wave PAW DFT code. That relaxed the cell's atoms again at its volume, to 0.003 eV/Å, and found its force constants by perturbation theory, at 500 eV and the k-point (¼, ¼, ¼). They were interpolated to 4×4×4 wavevectors. The long-ranged forces of the Born charges are left out in this cell, where the filled and empty levels at that k-point, which may be a defect's, lie within 0.5 eV, and the levels there are smeared by 0.05 eV. A mode's diffusivity sums its couplings to the others by the heat flux, and we gave that sum's delta function a Gaussian's standard deviation of 2.7 meV, which is four spacings of the lower half of the modes. The modes have Bose–Einstein statistics, and the structure is frozen at every temperature. Anharmonicity, the long free paths of sound waves, any electrons' heat and a film's interfaces are left out.", "known_error": "It failed its check, and can read far too low. For 17 films of silicon nitride, silicon and carbon at room temperature, it gave a median 0.7 of the measured value, and 0.4 to 1.0 for eight in ten. It told them apart no better than one constant does. Hydrogenated silicon came out at a third of the measured value, and a bulk diamond-like carbon at under a tenth. Three carbon films read 0.8 to 1.5 at room temperature, and 0.4 to 0.9 at 100 K.", "cautions": ["Some of these results are doubtful; see the notes after them."], "at_300_k_w_per_m_k": 1.72, "along_x_y_and_z_at_300_k_w_per_m_k": [1.9, 1.91, 1.35], "by_temperature_w_per_m_k": {"100 K": 0.437, "150 K": 0.809, "200 K": 1.16, "250 K": 1.47, "300 K": 1.72, "400 K": 2.09, "500 K": 2.32, "600 K": 2.48}, "notes_on_the_results": {"cautions": ["In this cell, halving or doubling the Gaussian changes the value at 300 K by 10%.", "In this cell, halving or doubling the Gaussian changes the value at 100 K by 31%."]}}, "notes_on_the_results": {"remarks": ["2 of the 6 melts ended with crystallites or stacked layers, and are left out."]}, "run_times": ["r²SCAN+rVV10 relaxation, perturbation theory and Allen–Feldman sums in our DFT code (100 atoms): 317 s on 16 vCPUs (AMD EPYC)."]}